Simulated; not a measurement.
{"series": "Responses to fields and strains: GaN with 4 Ca on cation sites and 4 Hf on cation sites, in a cell of 48 formula units, as a film", "what_changes": "the strain", "about": "These values are gathered from the members' own records, and the series may have further members that aren't given here. A pair of members is compared in the methods that have both. The methods disagree on it if two put it in opposite orders, each by more than any stated margin, and it's otherwise too close to tell if one is within that margin. Signs are counted likewise. A percentage is null where the mean size is within the margin. Agreement between methods doesn't show that they're right.", "quantities": [{"quantity": "the wurtzite phase's static permittivity along c", "methods_and_checks": ["DFT, for one domain at 0 K, from structures that the learned potential PET-MAD proposed. Each functional has its own relaxations. Against measurements, the static permittivity of stress-free cells in r²SCAN+rVV10 had errors of +0 to +1% (2 values) in GaN."], "members": [{"member": "-2%", "r²SCAN+rVV10": 11.83, "r²SCAN": 11.96, "PBEsol": 12.59, "LDA": 12.12}, {"member": "0%", "r²SCAN+rVV10": 12.24, "r²SCAN": 12.35, "PBEsol": 13.05, "LDA": 12.56}, {"member": "2%", "r²SCAN+rVV10": 12.78, "r²SCAN": 12.86, "PBEsol": 13.68, "LDA": 13.18}], "agreement": {"margin": 0.05, "all methods": {"on_each_member's_sign": {"agree": 3, "disagree": 0}, "on_each_pair's_order": {"agree": 3, "disagree": 0}}, "r²SCAN against r²SCAN+rVV10": {"on_each_member's_sign": {"agree": 3, "disagree": 0}, "on_each_pair's_order": {"agree": 3, "disagree": 0}, "mean_difference": 0.107, "mean_absolute_difference_as_percent_of_the_mean_size": 0.9, "mean_absolute_difference_in_changes_between_members_as_percent_of_their_mean_size": 5.3}, "PBEsol against r²SCAN+rVV10": {"on_each_member's_sign": {"agree": 3, "disagree": 0}, "on_each_pair's_order": {"agree": 3, "disagree": 0}, "mean_difference": 0.823, "mean_absolute_difference_as_percent_of_the_mean_size": 6.7, "mean_absolute_difference_in_changes_between_members_as_percent_of_their_mean_size": 14.7}, "LDA against r²SCAN+rVV10": {"on_each_member's_sign": {"agree": 3, "disagree": 0}, "on_each_pair's_order": {"agree": 3, "disagree": 0}, "mean_difference": 0.337, "mean_absolute_difference_as_percent_of_the_mean_size": 2.7, "mean_absolute_difference_in_changes_between_members_as_percent_of_their_mean_size": 11.6}}}, {"quantity": "the wurtzite phase's e33, in C/m²", "methods_and_checks": ["DFT, for one domain at 0 K, from structures that the learned potential PET-MAD proposed. Each functional has its own relaxations. This quantity wasn't checked against measurements in GaN."], "members": [{"member": "-2%", "r²SCAN+rVV10": 0.74, "r²SCAN": 0.68, "PBEsol": 0.71, "LDA": 0.78}, {"member": "0%", "r²SCAN+rVV10": 1.13, "r²SCAN": 1.06, "PBEsol": 1.1, "LDA": 1.17}, {"member": "2%", "r²SCAN+rVV10": 1.51, "r²SCAN": 1.43, "PBEsol": 1.5, "LDA": 1.58}], "agreement": {"margin": 0.015, "all methods": {"on_each_member's_sign": {"agree": 3, "disagree": 0}, "on_each_pair's_order": {"agree": 3, "disagree": 0}}, "r²SCAN against r²SCAN+rVV10": {"on_each_member's_sign": {"agree": 3, "disagree": 0}, "on_each_pair's_order": {"agree": 3, "disagree": 0}, "mean_difference": -0.07, "mean_absolute_difference_as_percent_of_the_mean_size": 6.2, "mean_absolute_difference_in_changes_between_members_as_percent_of_their_mean_size": 2.6}, "PBEsol against r²SCAN+rVV10": {"on_each_member's_sign": {"agree": 3, "disagree": 0}, "on_each_pair's_order": {"agree": 3, "disagree": 0}, "mean_difference": -0.0233, "mean_absolute_difference_as_percent_of_the_mean_size": 2.1, "mean_absolute_difference_in_changes_between_members_as_percent_of_their_mean_size": 2.6}, "LDA against r²SCAN+rVV10": {"on_each_member's_sign": {"agree": 3, "disagree": 0}, "on_each_pair's_order": {"agree": 3, "disagree": 0}, "mean_difference": 0.05, "mean_absolute_difference_as_percent_of_the_mean_size": 4.4, "mean_absolute_difference_in_changes_between_members_as_percent_of_their_mean_size": 3.9}}}, {"quantity": "the wurtzite phase's d33 with its plane clamped, in pm/V", "methods_and_checks": ["DFT, for one domain at 0 K, from structures that the learned potential PET-MAD proposed. Each functional has its own relaxations. This quantity wasn't checked against measurements in GaN."], "members": [{"member": "-2%", "r²SCAN+rVV10": 2.19, "r²SCAN": 2.03, "PBEsol": 2.23, "LDA": 2.28}, {"member": "0%", "r²SCAN+rVV10": 3.76, "r²SCAN": 3.56, "PBEsol": 3.9, "LDA": 3.9}, {"member": "2%", "r²SCAN+rVV10": 5.68, "r²SCAN": 5.43, "PBEsol": 6.0, "LDA": 5.94}], "agreement": {"margin": 0.05, "all methods": {"on_each_member's_sign": {"agree": 3, "disagree": 0}, "on_each_pair's_order": {"agree": 3, "disagree": 0}}, "r²SCAN against r²SCAN+rVV10": {"on_each_member's_sign": {"agree": 3, "disagree": 0}, "on_each_pair's_order": {"agree": 3, "disagree": 0}, "mean_difference": -0.203, "mean_absolute_difference_as_percent_of_the_mean_size": 5.2, "mean_absolute_difference_in_changes_between_members_as_percent_of_their_mean_size": 2.6}, "PBEsol against r²SCAN+rVV10": {"on_each_member's_sign": {"agree": 3, "disagree": 0}, "on_each_pair's_order": {"agree": 3, "disagree": 0}, "mean_difference": 0.167, "mean_absolute_difference_as_percent_of_the_mean_size": 4.3, "mean_absolute_difference_in_changes_between_members_as_percent_of_their_mean_size": 8.0}, "LDA against r²SCAN+rVV10": {"on_each_member's_sign": {"agree": 3, "disagree": 0}, "on_each_pair's_order": {"agree": 3, "disagree": 0}, "mean_difference": 0.163, "mean_absolute_difference_as_percent_of_the_mean_size": 4.2, "mean_absolute_difference_in_changes_between_members_as_percent_of_their_mean_size": 4.9}}}, {"quantity": "the wurtzite phase's thickness coupling kt², in %", "methods_and_checks": ["DFT, for one domain at 0 K, from structures that the learned potential PET-MAD proposed. Each functional has its own relaxations. This quantity wasn't checked against measurements in GaN."], "members": [{"member": "-2%", "r²SCAN+rVV10": 1.5, "r²SCAN": 1.3, "PBEsol": 1.4, "LDA": 1.6}, {"member": "0%", "r²SCAN+rVV10": 3.8, "r²SCAN": 3.3, "PBEsol": 3.6, "LDA": 4.0}, {"member": "2%", "r²SCAN+rVV10": 7.0, "r²SCAN": 6.4, "PBEsol": 6.9, "LDA": 7.4}], "agreement": {"margin": 0.15, "all methods": {"on_each_member's_sign": {"agree": 3, "disagree": 0}, "on_each_pair's_order": {"agree": 3, "disagree": 0}}, "r²SCAN against r²SCAN+rVV10": {"on_each_member's_sign": {"agree": 3, "disagree": 0}, "on_each_pair's_order": {"agree": 3, "disagree": 0}, "mean_difference": -0.433, "mean_absolute_difference_as_percent_of_the_mean_size": 10.6, "mean_absolute_difference_in_changes_between_members_as_percent_of_their_mean_size": 7.3}, "PBEsol against r²SCAN+rVV10": {"on_each_member's_sign": {"agree": 3, "disagree": 0}, "on_each_pair's_order": {"agree": 3, "disagree": 0}, "mean_difference": -0.133, "mean_absolute_difference_as_percent_of_the_mean_size": 3.3, "mean_absolute_difference_in_changes_between_members_as_percent_of_their_mean_size": 1.8}, "LDA against r²SCAN+rVV10": {"on_each_member's_sign": {"agree": 3, "disagree": 0}, "on_each_pair's_order": {"agree": 3, "disagree": 0}, "mean_difference": 0.233, "mean_absolute_difference_as_percent_of_the_mean_size": 5.7, "mean_absolute_difference_in_changes_between_members_as_percent_of_their_mean_size": 5.5}}}, {"quantity": "the wurtzite phase's C33, in GPa", "methods_and_checks": ["DFT, for one domain at 0 K, from structures that the learned potential PET-MAD proposed. Each functional has its own relaxations. Against measurements, the stiffness of stress-free cells in r²SCAN+rVV10 had errors of −2 to +5% (5 values) in GaN."], "members": [{"member": "-2%", "r²SCAN+rVV10": 338.0, "r²SCAN": 335.0, "PBEsol": 320.0, "LDA": 341.0}, {"member": "0%", "r²SCAN+rVV10": 299.0, "r²SCAN": 297.0, "PBEsol": 283.0, "LDA": 301.0}, {"member": "2%", "r²SCAN+rVV10": 265.0, "r²SCAN": 264.0, "PBEsol": 249.0, "LDA": 266.0}], "agreement": {"margin": 1.5, "all methods": {"on_each_member's_sign": {"agree": 3, "disagree": 0}, "on_each_pair's_order": {"agree": 3, "disagree": 0}}, "r²SCAN against r²SCAN+rVV10": {"on_each_member's_sign": {"agree": 3, "disagree": 0}, "on_each_pair's_order": {"agree": 3, "disagree": 0}, "mean_difference": -2.0, "mean_absolute_difference_as_percent_of_the_mean_size": 0.7, "mean_absolute_difference_in_changes_between_members_as_percent_of_their_mean_size": 2.7}, "PBEsol against r²SCAN+rVV10": {"on_each_member's_sign": {"agree": 3, "disagree": 0}, "on_each_pair's_order": {"agree": 3, "disagree": 0}, "mean_difference": -16.7, "mean_absolute_difference_as_percent_of_the_mean_size": 5.5, "mean_absolute_difference_in_changes_between_members_as_percent_of_their_mean_size": 2.7}, "LDA against r²SCAN+rVV10": {"on_each_member's_sign": {"agree": 3, "disagree": 0}, "on_each_pair's_order": {"agree": 3, "disagree": 0}, "mean_difference": 2.0, "mean_absolute_difference_as_percent_of_the_mean_size": 0.7, "mean_absolute_difference_in_changes_between_members_as_percent_of_their_mean_size": 2.7}}}]}